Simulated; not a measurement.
{"formula": "Hf6PtAl2", "space_group": "P-62m", "property": "Raman spectrum", "method": {"name": "harmonic modes at Γ, from force constants by perturbation theory in r²SCAN", "program": "The DFT code, with our own scripts for the modes and their symmetries", "known_error": "In our tests on 8 metals, half of 23 measured Raman lines were met within 2.1%, but three were 13 to 15% off."}, "notes": ["The lines' areas aren't calculated.", "The k-points can move a metal's low modes far: in our tests a denser mesh raised one by half in one metal, and made a large imaginary one real in another.", "The values leave out spin–orbit coupling."], "caution": "Some of these results are doubtful; see the notes after them.", "structure": {"cell": {"a": 7.919, "c": 3.34}, "sites": [["Hf", "3f", 0.3988, 0, 0], ["Hf", "3g", 0.7331, 0, 0.5], ["Pt", "1a", 0, 0, 0], ["Al", "2d", "1/3", "2/3", 0.5]], "relaxed_in": "r²SCAN", "starting_structure": "a calculated one from the Materials Project"}, "values": {"lines_allowed_by_symmetry": 10, "strongest_line_cm-1": null, "strongest_line_percent_of_area": null, "strongest_line_efficiency_1e-9_per_cm_per_sr": null, "total_efficiency_1e-9_per_cm_per_sr": null, "lines": [{"frequency_cm-1": 85, "symmetry": "E′", "kinetic_energy_and_motion": "Hf 56%, Pt 42%"}, {"frequency_cm-1": 103, "symmetry": "E′", "kinetic_energy_and_motion": "Hf 96%"}, {"frequency_cm-1": 104, "symmetry": "A1′", "kinetic_energy_and_motion": "Hf 100%"}, {"frequency_cm-1": 105, "symmetry": "E″", "kinetic_energy_and_motion": "Hf 100%"}, {"frequency_cm-1": 115, "symmetry": "E″", "kinetic_energy_and_motion": "Hf 100%"}, {"frequency_cm-1": 136, "symmetry": "E′", "kinetic_energy_and_motion": "Hf 99%"}, {"frequency_cm-1": 150, "symmetry": "E′", "kinetic_energy_and_motion": "Hf 58%, Pt 42%"}, {"frequency_cm-1": 156, "symmetry": "A1′", "kinetic_energy_and_motion": "Hf 100%"}, {"frequency_cm-1": 308, "symmetry": "E′", "kinetic_energy_and_motion": "Al 97%"}, {"frequency_cm-1": 319, "symmetry": "E′", "kinetic_energy_and_motion": "Al 93%"}], "optical_modes_by_where_symmetry_allows_them": {"Raman": "2A1′ + 2E″", "infrared": "3A2″", "Raman and infrared": "6E′", "neither Raman nor infrared": "A1″ + 2A2′"}}, "ground_state": {"method": "r²SCAN", "program": "dft", "energy_above_hull_meV_per_atom": 0, "magnetic_order": "none"}, "notes_on_the_results": {"notes": ["In r²SCAN the crystal has no gap, so any laser would be in resonance.", "Its harmonic spectrum, by frozen waves, has a mode of 39i cm⁻¹ at L, so the crystal may distort at 0 K, and all of this is for the undistorted structure."]}, "run_times": {"this_property": ["r²SCAN DFPT Γ-point phonons with their ground state (9 atoms, 735 k-points): 27 min on 16 vCPUs (AMD EPYC)."]}}